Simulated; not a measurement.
{"step": "CH2CNHCH2* → CH2CNHCH* + H*", "face": "Rh(111)", "about": "Part of a network of reactions for the thermal atomic layer deposition of Rh on itself. The slab was cut from the crystal at rev-vdW-DF2's lattice (a = 3.811 Å), and is 6.6 Å thick, with its lowest 50% of atoms held. In rev-vdW-DF2's tests of this slab with Cl, CO and an adatom, a finer k-mesh than the energies' moved an energy of adsorption by up to 0.01 eV (0.6%), a wider cell (where the site was the same) by 0.04 eV (2.1%), and more held layers by 0.06 eV (3.0%), where the percentages are of those energies' mean size. The clean slab has no moment in rev-vdW-DF2, but r²SCAN+rVV10 has a magnetic state that is 3 meV an atom lower, which isn't used.", "method": "Plane-wave PAW DFT in our DFT code. rev-vdW-DF2 made the structures and vibrations, from starts that learned potentials proposed, and r²SCAN+rVV10, optB88-vdW and RPBE are single points on those structures. optB88-vdW is close kin to rev-vdW-DF2, so their agreement shows little, and RPBE has no dispersion, so it binds large fragments too weakly. A star marks what is adsorbed. Each fragment is alone in its cell on a clean face, where a film that grows is crowded and rough. Energies are electronic, with no zero-point energy unless they say so. The slab is Rh64, with its lowest 32 atoms held, in a cell of 1.01 nm² by 22.5 Å, with a dipole correction. Its k-mesh is 2×2 shifted for structures and 3×3 shifted for energies, which are extrapolated from a Gaussian smearing of 0.2 eV. Each energy had a search for lower electronic states. rev-vdW-DF2's also tested for a magnet, and the other methods have spin only where it found one. Wavenumbers are with the slab held still, so by the reduced mass the stretch of a bond to one of its atoms is too low, by up to about half where that atom is much the lighter. Reactants and products are each at their lowest found, and apart, from runs that aren't among those timed here. Atoms count as bonded within 1.22 times the sum of their covalent radii plus 0.1 Å, and hollows of different stacking aren't told apart.", "search": "The learned potential PET-MAD began 18 scans and 40 guesses with the bonds half made, and refined the lowest, which it also tried at 24 other places. Another learned potential climbed from 32 copies of the lowest tops. DFT tried 4 of the lowest paths, and a lower one may exist. Moves between sites and conformers are taken to be faster than the step. One calculator jumped between all these structures, which is the likely cause of any warning on its trajectory's energy.", "known_errors": ["Against 15 barriers of small molecules on Ru, Rh, Ir and NiAl, derived from measurements (three are those of functionals that match molecular beams, one of them RPBE), the mean absolute error was 0.41 eV (46% of the mean size) in rev-vdW-DF2, 0.50 (55%) in r²SCAN+rVV10, 0.35 (39%) in optB88-vdW and 0.16 (18%) in RPBE. On average rev-vdW-DF2 put the 7 from the gas 0.56 eV (77%) too low, the 5 splittings on the surface 0.29 eV (31%) too low and the 3 recombinations 0.28 eV (22%) too high. In rev-vdW-DF2, 29 differences between them of over 0.2 eV (0.87 on average) were 58% off, and 86% had the right sign. So rev-vdW-DF2 missed our pass mark (0.2 eV and 25%, with differences under 50% off and 85% right in sign). RPBE met it. Trends between faces are barely tested. No measured case had a halogen, a precursor or a large ligand, or was on Mo or a silicide.", "A random 162 steps were searched again on PET-MAD alone, about three times as hard and from another seed. In rev-vdW-DF2 its top was over 0.1 eV lower (about 14% of a typical barrier) in 24, and that much higher in 11. Only 10 of the lower ones were converged saddles that lead to the products, and those were at most 0.5 eV lower.", "As a test of the program alone, VASP made r²SCAN+rVV10 single points on the same structures for 1099 steps of smaller fragments without spin. Its barriers differed from our DFT code's by a mean 0.004 eV (0.6% of their mean size), and by at most 0.03."], "outcome": "The top is a saddle that was converged on DFT's forces, with a negative curvature along its mode. DFT relaxations from its two sides gave the structures before and after it. Those could stop at 0.05 eV/Å, so either may be a shelf and no true minimum.", "top_above_the_reactants_eV": {"rev-vdW-DF2": 0.76, "r²SCAN+rVV10": 0.87, "optB88-vdW": 0.81, "RPBE": 0.71, "range": "0.16 eV, 20% of their mean size (0.11 eV without RPBE)"}, "reaction_energy_eV": {"rev-vdW-DF2": 0.08, "r²SCAN+rVV10": 0.12, "optB88-vdW": 0.12, "RPBE": 0.02, "range": "0.10 eV, of values near zero (0.04 eV without RPBE)", "signs": "too near zero to tell"}, "rates": {"about": "By transition-state theory, at kT/h over the highest in free energy of the top and the two sides, with no tunnelling, diffusion or count of equivalent paths. Where two fragments meet, a constant is per site, and is to be multiplied by both coverages. The adsorbate's atoms vibrate harmonically on a rigid slab, with imaginary modes and those under 50 cm⁻¹ raised to that, which understates the entropy of what is loosely bound.", "°C": [200, 300, 400], "forward": {"rev-vdW-DF2_zero_point_change_to_the_top_eV": -0.2, "rev-vdW-DF2_prefactor_over_the_top_at_300_°C_per_s": "1.3e+13", "log10_rate_constant_per_s": {"rev-vdW-DF2": [7.1, 8.2, 9.0], "r²SCAN+rVV10": [6.0, 7.3, 8.2], "optB88-vdW": [6.6, 7.8, 8.7], "RPBE": [7.6, 8.6, 9.4], "range": [1.6, 1.3, 1.2], "range_without_RPBE": [1.1, 0.9, 0.8]}}, "backward": {"rev-vdW-DF2_zero_point_change_to_the_top_eV": -0.05, "rev-vdW-DF2_prefactor_over_the_top_at_300_°C_per_s": "1.1e+13", "log10_rate_constant_per_s": {"rev-vdW-DF2": [6.2, 7.5, 8.3], "r²SCAN+rVV10": [5.5, 6.9, 7.8], "optB88-vdW": [6.1, 7.4, 8.3], "RPBE": [6.1, 7.4, 8.3], "range": [0.7, 0.6, 0.5], "range_without_RPBE": [0.7, 0.6, 0.5]}}}, "in_rev-vdW-DF2": {"apart": {"CH2CNHCH2*": "C to 1 Rh (×2); C to 3 Rh; N to 1 Rh", "CH2CNHCH*": "C to 1 Rh (×2); C to 2 Rh", "H*": "H to 3 Rh"}, "along_the_path": {"before": {"eV_against_the_top_on_the_structures_mesh": -0.74, "parting_C7–H9_Å": 1.1, "bonded": "C to 1 Rh (×2); C to 3 Rh; N to 1 Rh"}, "top": {"eV_against_the_top_on_the_structures_mesh": 0.0, "parting_C7–H9_Å": 1.41, "bonded": "C to 1 Rh (×2); C to 2 Rh; H to 2 Rh"}, "after": {"eV_against_the_top_on_the_structures_mesh": -0.48, "parting_C7–H9_Å": 2.46, "bonded": "C to 1 Rh (×2); C to 2 Rh; H to 3 Rh"}}, "at_the_top": {"bonds_to_the_slab_Å": {"C1–Rh(s)": [2.1], "C4–Rh(s)": [2.06, 2.07], "C7–Rh(s)": [1.98], "H9–Rh(s)": [1.86, 1.94]}, "own_bonds_Å": {"C1–H2": 1.1, "C1–H3": 1.1, "C1–C4": 1.47, "C4–N5": 1.4, "N5–H6": 1.02, "N5–C7": 1.36, "C7–H8": 1.09}, "bader_charge_e": -0.17, "bader_charges_e": {"C1": -0.11, "H2": 0.03, "H3": 0.02, "C4": 0.19, "N5": -1.12, "H6": 0.4, "C7": 0.34, "H8": 0.07, "H9": 0.01}, "work_function_eV": {"clean": 5.43, "with_it": 4.31}, "d_band_centre_of_the_bonded_atoms_when_clean_eV": -1.77, "largest_move_of_a_slab_atom_Å": 0.15, "wavenumbers_cm-1": "809i 118 173 184 295 350 421 467 538 569 606 612 734 860 918 968 991 1041 1155 1175 1305 1375 1419 2911 2974 3043 3373", "structure_Å": "C1 0.00 0.00 2.08; H2 0.91 -0.35 2.59; H3 -0.91 -0.32 2.60; C4 0.02 1.40 1.63; N5 -0.01 2.48 2.53; H6 -0.09 2.28 3.53; C7 0.09 3.76 2.09; H8 0.02 4.52 2.87; H9 1.31 3.95 1.41; Rh(s) -0.01 -0.73 0.11; Rh(s) 1.34 1.60 0.06; Rh(s) -1.35 1.63 0.09; Rh(s) -0.04 4.04 0.13; Rh(s) 2.70 3.97 0.05"}}, "run_times": ["a search for a fragment's poses with the learned potential PET-MAD (73 atoms): 459 s on 16 vCPUs (AMD EPYC).", "a search for a step's saddles with the learned potential PET-MAD (73 atoms): 363 s on 16 vCPUs (AMD EPYC).", "rev-vdW-DF2 search for a saddle and its ends in our DFT code, with the learned potential PET-MAD choosing the steps, 2 runs (73 atoms): 513 to 824 s each on 16 vCPUs (AMD EPYC, Intel Xeon).", "rev-vdW-DF2 relaxation of a slab in our DFT code (64 atoms): 27 s on 16 vCPUs (AMD EPYC).", "rev-vdW-DF2 single point on a slab in our DFT code, with a search for lower electronic states, 3 runs (64 to 73 atoms): 21 to 270 s each on 16 vCPUs (AMD EPYC).", "r²SCAN+rVV10 single point on a slab in our DFT code, with a search for lower electronic states, 2 runs (64 to 73 atoms): 103 to 146 s each on 16 vCPUs (AMD EPYC).", "optB88-vdW single point on a slab in our DFT code, with a search for lower electronic states, 2 runs (64 to 73 atoms): 43 to 46 s each on 16 vCPUs (AMD EPYC).", "RPBE single point on a slab in our DFT code, with a search for lower electronic states, 2 runs (64 to 73 atoms): 26 to 62 s each on 16 vCPUs (AMD EPYC, Intel Xeon).", "searches for saddles and their ends with a learned potential, and not DFT (73 atoms): 11 s on one shared H100.", "rev-vdW-DF2 force constants of an adsorbate by finite differences in our DFT code, 2 runs (73 atoms): 308 to 455 s each on 16 vCPUs (AMD EPYC)."]}